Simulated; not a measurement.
{"formula": "TiSe3", "space_group": "P2_1/m", "property": "infrared spectrum", "method": {"name": "r²SCAN+rVV10, from the harmonic vibrations at Γ and the Born charges, with the response to a field in r²SCAN", "program": "dft", "known_error": "In our tests of r²SCAN on 200 measured infrared and Raman lines of 41 crystals, half of the frequencies were within 1.6% and nine in ten within 7%, soft ones worst, but no intensity was compared with a measurement."}, "notes": ["By symmetry, the optical modes are 8Ag + 4Bg, seen in Raman spectra alone; and 3Au + 6Bu, seen in infrared spectra alone.", "The lines are at their harmonic, transverse frequencies. Stability away from Γ wasn't calculated. Intensities are areas, averaged over directions and for a mole of the formula as it's written. A relative one has the largest as 100, and is null where symmetry forbids the line. Brackets give the direction of the field that is absorbed. Only the main shares of the kinetic energy are given. A line with no motion named may still stretch bonds."], "caution": "Some of these results are doubtful; see the notes after them.", "values": {"infrared_active_lines": 9, "strongest_line_cm-1": null}, "structure": {"cell": {"a": 5.328, "b": 3.551, "c": 9.28, "beta": 97.81}, "sites": [["Ti", "2e", 0.2144, 0.25, 0.3443], ["Se", "2e", 0.0465, 0.25, 0.8203], ["Se", "2e", 0.6132, 0.25, 0.8277], ["Se", "2e", 0.7371, 0.25, 0.4504]], "relaxed_in": "r²SCAN+rVV10", "starting_structure": "a calculated one from the Alexandria database"}, "ground_state": {"method": "r²SCAN+rVV10", "program": "dft", "energy_above_hull_meV_per_atom": 11, "magnetic_order": "none"}, "notes_on_the_results": {"notes": ["In r²SCAN+rVV10 the least direct gap is only 0.24 eV, which is too small for us to rely on the response to a field. So the spectrum's numbers are only as calculated, and none but the number of lines counts as a value.", "The Born charges, as means over directions and each element's atoms, are 3.06 for Ti and −1.02 for Se.", "The highest longitudinal wave lies at 344 cm⁻¹.", "The remaining notes are on the crystal's structure and ground state.", "In r²SCAN+rVV10, a gap as narrow as this crystal's is often half the real one, or less."]}, "run_times": {"this_property": ["r²SCAN+rVV10 finite-difference Γ-point phonons with their ground state (8 atoms, 224 k-points): 1.7 min on 16 vCPUs (AMD EPYC).", "r²SCAN DFPT permittivity and Born charges with their ground state (8 atoms, 224 k-points, further k-points of its own for the field's response): 76 s on 16 vCPUs (AMD EPYC).", "Together these used 48 vCPU-minutes."]}}